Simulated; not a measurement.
{"material": "amorphous La₀.₇Be₀.₃O₁.₃₅ on SiGe", "family": "amorphous insulators on silicon, germanium and other cubic channels", "design": {"channel": "SiGe", "host": "La", "guest": "Be", "share": 0.3, "nitrogen": 0}, "what": "one periodic stack of amorphous La₀.₇Be₀.₃O₁.₃₅ and SiGe(001), with two interfaces", "formula": "Be15La34Ge44O82Si44", "method": "A stack is periodic, with two abrupt interfaces on SiGe(001), and has no native oxide, interlayer, hydrogen or fixed charge. The insulator has just enough extra anions to take the electrons of the faces' cut bonds. The channel is an unstrained, ordered cell of eight atoms, and not a random alloy. The insulator was melted and quenched between the faces by the learned potential PET-MAD, with every mass set to 25 u, under restraints that keep the channel whole, its back bonds free of anions, the anions apart and the film unpolarised. Then r²SCAN relaxed it for up to about eight steps at one k-point, with the channel's inner planes held, and lined up the two sides by the potentials at their atoms. The insulator's edges are medians over 6 cells of the glass alone, which PET-MAD quenched and r²SCAN relaxed. They are from PBE0 with 1/ε∞ of exact exchange, in one snapshot of PET-MAD's zero-point and 300 K vibrations. The channel's edges are HSE06's at r²SCAN's lattice, with the valence edge raised as spin–orbit coupling raises r²SCAN's. The code is our DFT code, but for the channel's lattice and spin–orbit shift and the glass's ε∞, which are VASP's.", "check_against_measurements": {"summary": "This method failed its check, against internal photoemission from one group on 12 channels and photoemission from seven groups on silicon. Between channels, a change in the insulator's conduction edge over the channel's valence edge was 0.68 eV off (root mean square), where 0.5 was allowed and predicting no change gives 0.70. A change of insulator was 0.69 eV off for electrons, against 0.64, and 0.87 for holes, against 0.92. Without silica, both were about twice as far off as predicting no change. Against internal photoemission, the conduction edges of insulators other than silica lay 0.5 eV too low on silicon, on average, and 0.5 eV too high on germanium. Barriers for holes were 0.7 eV too high on average, and Al₂O₃'s and HfO₂'s on silicon 0.9 to 2.3 eV too high. Nine of the alloy channels weren't compared, SiGe among them. The channel's gap, which the barrier for electrons subtracts, is unchecked, as are the density, the permittivity and the bonds.", "properties": {}}, "caveats": ["The potential feels no long-range field, and it sets where the ions near the interface end up, and so the interface's dipole. Melting eight pairs again in r²SCAN moved their mean barriers by up to 0.7 eV, and the standard errors leave that out.", "A stack has a gap if r²SCAN gives it over 0.3 eV at its one k-point. The others are averaged in, and the mean is unsound if they are the majority.", "By our own rule, a cell is partly crystallised if its cations' strongest Bragg peak is over half a perfect crystal's. Glassy ones have 0.15 to 0.4 of it, and some lie between.", "The hybrid's gaps of these glasses can miss those of real films by about 2 eV either way. Silica's is 9.9 eV against a measured 8.9 (Afanas'ev and Stesmans, 2000)."], "this_stack": {"electron_barrier_ev": 2.311, "hole_barrier_ev": 2.484, "r2scan_gap_at_one_k_point_ev": 1.108}, "mean_of_all_stacks": {"electron_barrier_ev": 2.443, "hole_barrier_ev": 2.351, "percent_with_a_gap": 100.0}, "partly_crystallised": false, "strongest_bragg_peak_of_the_cations": 0.148, "mean_atom_of_the_channel_faces": {"bonds_to_insulator_anions": 2.0, "bonds_to_insulator_cations": 0.0, "bonds_along_the_face": 0.0, "share_with_under_four_bonds": 0.062}, "largest_force_left_ev_angstrom": 0.718, "quench_ps": 14.1, "structure_from_learned_potential": {"lattice_angstrom": [[11.106, 0.0, 0.0], [0.0, 11.106, 0.0], [0.0, 0.0, 31.368]], "sites_fractional": [["Si", 0.9893, 0.9724, 0.448], ["Ge", 0.2849, 0.2729, 0.4456], ["Si", 0.9945, 0.4892, 0.4451], ["Ge", 0.2752, 0.7603, 0.4375], ["Si", 0.4969, 0.9832, 0.4333], ["Ge", 0.8014, 0.2651, 0.444], ["Si", 0.5013, 0.4726, 0.443], ["Ge", 0.7555, 0.7859, 0.4467], ["Si", 0.129, 0.3781, 0.4013], ["Ge", 0.3836, 0.13, 0.3968], ["Si", 0.1207, 0.8718, 0.3994], ["Ge", 0.3956, 0.6146, 0.3973], ["Si", 0.6357, 0.3641, 0.4008], ["Ge", 0.9009, 0.1186, 0.3993], ["Si", 0.6332, 0.8794, 0.3926], ["Ge", 0.8777, 0.6283, 0.4038], ["Si", 0.0128, 0.2522, 0.3549], ["Ge", 0.2454, 0.003, 0.3552], ["Si", 0.0007, 0.7477, 0.3555], ["Ge", 0.2497, 0.5024, 0.3549], ["Si", 0.5096, 0.2517, 0.3539], ["Ge", 0.7576, 0.0112, 0.3533], ["Si", 0.5079, 0.7499, 0.3529], ["Ge", 0.7486, 0.5037, 0.3568], ["Si", 0.1223, 0.125, 0.3098], ["Ge", 0.3778, 0.375, 0.3098], ["Si", 0.1223, 0.625, 0.3098], ["Ge", 0.3778, 0.875, 0.3098], ["Si", 0.6223, 0.125, 0.3098], ["Ge", 0.8778, 0.375, 0.3098], ["Si", 0.6223, 0.625, 0.3098], ["Ge", 0.8778, 0.875, 0.3098], ["Si", 0.0027, 0.0, 0.2655], ["Ge", 0.2472, 0.25, 0.2655], ["Si", 0.0027, 0.5, 0.2655], ["Ge", 0.2472, 0.75, 0.2655], ["Si", 0.5027, 0.0, 0.2655], ["Ge", 0.7472, 0.25, 0.2655], ["Si", 0.5027, 0.5, 0.2655], ["Ge", 0.7472, 0.75, 0.2655], ["Si", 0.1223, 0.375, 0.2213], ["Ge", 0.3778, 0.125, 0.2213], ["Si", 0.1223, 0.875, 0.2213], ["Ge", 0.3778, 0.625, 0.2213], ["Si", 0.6223, 0.375, 0.2213], ["Ge", 0.8778, 0.125, 0.2213], ["Si", 0.6223, 0.875, 0.2213], ["Ge", 0.8778, 0.625, 0.2213], ["Si", 0.0027, 0.25, 0.177], ["Ge", 0.2472, 0.0, 0.177], ["Si", 0.0027, 0.75, 0.177], ["Ge", 0.2472, 0.5, 0.177], ["Si", 0.5027, 0.25, 0.177], ["Ge", 0.7472, 0.0, 0.177], ["Si", 0.5027, 0.75, 0.177], ["Ge", 0.7472, 0.5, 0.177], ["Si", 0.1223, 0.125, 0.1328], ["Ge", 0.3778, 0.375, 0.1328], ["Si", 0.1223, 0.625, 0.1328], ["Ge", 0.3778, 0.875, 0.1328], ["Si", 0.6223, 0.125, 0.1328], ["Ge", 0.8778, 0.375, 0.1328], ["Si", 0.6223, 0.625, 0.1328], ["Ge", 0.8778, 0.875, 0.1328], ["Si", 0.0017, 0.0016, 0.0856], ["Ge", 0.2557, 0.2449, 0.0887], ["Si", 0.0051, 0.4982, 0.0898], ["Ge", 0.2488, 0.7499, 0.0869], ["Si", 0.5023, 0.9976, 0.0874], ["Ge", 0.7476, 0.2532, 0.0865], ["Si", 0.4971, 0.5028, 0.0861], ["Ge", 0.7421, 0.7573, 0.0906], ["Si", 0.132, 0.3732, 0.0477], ["Ge", 0.3892, 0.1278, 0.0409], ["Si", 0.1219, 0.8721, 0.0404], ["Ge", 0.3874, 0.6406, 0.0385], ["Si", 0.6179, 0.3767, 0.0411], ["Ge", 0.8824, 0.1352, 0.0402], ["Si", 0.622, 0.8744, 0.0431], ["Ge", 0.8842, 0.6396, 0.0517], ["Si", 0.0355, 0.2497, 0.9984], ["Ge", 0.2325, 0.0258, 0.9981], ["Si", 0.0142, 0.7234, 0.9987], ["Ge", 0.2323, 0.5119, 0.9999], ["Si", 0.5321, 0.2276, 0.9927], ["Ge", 0.7497, 0.0056, 0.9982], ["Si", 0.5565, 0.7406, 0.9829], ["Ge", 0.7484, 0.5292, 0.0078], ["O", 0.3331, 0.7279, 0.7737], ["O", 0.0121, 0.3397, 0.9576], ["Be", 0.9831, 0.4899, 0.956], ["O", 0.7584, 0.616, 0.7163], ["Be", 0.7468, 0.3425, 0.6014], ["Be", 0.0339, 0.6982, 0.9093], ["La", 0.7878, 0.2958, 0.9172], ["O", 0.4679, 0.2762, 0.9502], ["O", 0.2091, 0.0652, 0.5706], ["O", 0.9497, 0.9881, 0.579], ["La", 0.8889, 0.1562, 0.8249], ["La", 0.1946, 0.1084, 0.6735], ["O", 0.7841, 0.5848, 0.8211], ["La", 0.9751, 0.768, 0.7031], ["La", 0.5638, 0.2817, 0.8161], ["O", 0.6426, 0.1359, 0.9784], ["La", 0.7329, 0.3969, 0.7246], ["La", 0.3824, 0.1431, 0.8897], ["O", 0.4116, 0.6558, 0.8591], ["La", 0.3625, 0.8121, 0.913], ["O", 0.7464, 0.999, 0.8107], ["La", 0.3014, 0.2735, 0.5763], ["La", 0.3617, 0.5269, 0.7938], ["O", 0.6495, 0.1904, 0.8752], ["La", 0.7858, 0.6261, 0.8991], ["La", 0.009, 0.3966, 0.6509], ["O", 0.7966, 0.2182, 0.5861], ["O", 0.5576, 0.035, 0.4768], ["O", 0.1122, 0.3533, 0.5653], ["La", 0.7065, 0.6121, 0.643], ["Be", 0.526, 0.4745, 0.5781], ["O", 0.0099, 0.5516, 0.9123], ["O", 0.6278, 0.0097, 0.6629], ["O", 0.3491, 0.4517, 0.7189], ["O", 0.4027, 0.1377, 0.8086], ["O", 0.5465, 0.6144, 0.587], ["O", 0.3266, 0.2828, 0.6541], ["La", 0.6822, 0.057, 0.7408], ["Be", 0.6915, 0.8739, 0.6718], ["O", 0.9263, 0.3459, 0.8622], ["O", 0.0463, 0.9521, 0.6665], ["O", 0.3176, 0.7079, 0.5804], ["Be", 0.0298, 0.6422, 0.6178], ["O", 0.6347, 0.7213, 0.7773], ["La", 0.1549, 0.7526, 0.8262], ["O", 0.2737, 0.2056, 0.497], ["O", 0.2764, 0.9137, 0.8431], ["O", 0.8852, 0.0874, 0.8992], ["O", 0.1165, 0.1355, 0.981], ["O", 0.4487, 0.6605, 0.9599], ["O", 0.5807, 0.4821, 0.7865], ["O", 0.0502, 0.2428, 0.7831], ["O", 0.9545, 0.7421, 0.8681], ["O", 0.8802, 0.8848, 0.4669], ["O", 0.3798, 0.3668, 0.8586], ["La", 0.54, 0.2298, 0.6607], ["La", 0.9905, 0.1794, 0.5496], ["Be", 0.5947, 0.933, 0.5126], ["O", 0.6676, 0.8006, 0.4959], ["La", 0.468, 0.694, 0.5195], ["O", 0.2586, 0.7418, 0.4936], ["La", 0.4603, 0.4866, 0.912], ["O", 0.1407, 0.5534, 0.6245], ["Be", 0.2814, 0.3514, 0.6961], ["O", 0.6937, 0.7956, 0.8677], ["O", 0.0229, 0.1963, 0.6348], ["O", 0.464, 0.8964, 0.5338], ["O", 0.1749, 0.1633, 0.8755], ["O", 0.9641, 0.767, 0.9531], ["O", 0.9554, 0.4067, 0.7293], ["Be", 0.6613, 0.709, 0.7289], ["O", 0.6178, 0.3729, 0.5825], ["O", 0.5647, 0.5419, 0.4812], ["La", 0.2766, 0.996, 0.5072], ["O", 0.4882, 0.971, 0.8804], ["O", 0.6765, 0.9857, 0.55], ["O", 0.1855, 0.7422, 0.6719], ["O", 0.3944, 0.3856, 0.4617], ["Be", 0.0536, 0.3103, 0.7412], ["La", 0.8362, 0.8416, 0.556], ["La", 0.686, 0.9809, 0.9009], ["O", 0.7357, 0.8286, 0.6222], ["La", 0.6343, 0.1898, 0.5372], ["O", 0.3345, 0.9491, 0.6468], ["O", 0.8395, 0.4831, 0.9641], ["O", 0.1558, 0.3015, 0.7082], ["La", 0.3771, 0.8321, 0.7089], ["O", 0.9299, 0.6353, 0.6494], ["O", 0.1602, 0.7639, 0.9037], ["Be", 0.4007, 0.6097, 0.6029], ["O", 0.1567, 0.5211, 0.8252], ["O", 0.2906, 0.0436, 0.7358], ["O", 0.5947, 0.7743, 0.6908], ["O", 0.3913, 0.8837, 0.4468], ["O", 0.8043, 0.1989, 0.4952], ["O", 0.0805, 0.5881, 0.9906], ["La", 0.8597, 0.0642, 0.6451], ["O", 0.8081, 0.4241, 0.6334], ["La", 0.1375, 0.3854, 0.8865], ["La", 0.1603, 0.8748, 0.6082], ["La", 0.4903, 0.8416, 0.8182], ["O", 0.6616, 0.4534, 0.8972], ["O", 0.6743, 0.65, 0.9775], ["O", 0.2601, 0.4598, 0.9475], ["La", 0.8366, 0.8108, 0.8112], ["O", 0.0619, 0.5535, 0.4834], ["O", 0.5105, 0.1866, 0.734], ["O", 0.8049, 0.9025, 0.7043], ["O", 0.7457, 0.2548, 0.7806], ["La", 0.0647, 0.9819, 0.9015], ["O", 0.0004, 0.7028, 0.7737], ["O", 0.4854, 0.1432, 0.5904], ["La", 0.1969, 0.085, 0.8016], ["O", 0.0633, 0.0293, 0.4874], ["O", 0.3746, 0.5954, 0.6527], ["O", 0.3851, 0.4732, 0.5704], ["La", 0.5183, 0.9362, 0.6058], ["O", 0.562, 0.8554, 0.9518], ["O", 0.4975, 0.9562, 0.7567], ["O", 0.5639, 0.4492, 0.6763], ["O", 0.2741, 0.9931, 0.9445], ["O", 0.0238, 0.9695, 0.8259], ["O", 0.8966, 0.3892, 0.4602], ["Be", 0.236, 0.6278, 0.6514], ["La", 0.9608, 0.4944, 0.8001], ["Be", 0.6635, 0.5914, 0.7964], ["O", 0.7475, 0.2136, 0.6883], ["Be", 0.4245, 0.0868, 0.7573], ["O", 0.0324, 0.7178, 0.5767], ["La", 0.1718, 0.5689, 0.5454], ["Be", 0.4347, 0.499, 0.683]]}, "structure_after_r2scan": {"lattice_angstrom": [[11.106, 0.0, 0.0], [0.0, 11.106, 0.0], [0.0, 0.0, 31.368]], "sites_fractional": [["Si", 0.9806, 0.9714, 0.4465], ["Ge", 0.2775, 0.2704, 0.4449], ["Si", 0.9873, 0.4846, 0.4433], ["Ge", 0.2685, 0.7582, 0.4364], ["Si", 0.4877, 0.9821, 0.4332], ["Ge", 0.7925, 0.2628, 0.4435], ["Si", 0.4933, 0.4713, 0.4427], ["Ge", 0.7471, 0.7874, 0.4455], ["Si", 0.1238, 0.3746, 0.4005], ["Ge", 0.3785, 0.1308, 0.3964], ["Si", 0.1148, 0.8691, 0.399], ["Ge", 0.3904, 0.6148, 0.3971], ["Si", 0.6297, 0.3631, 0.401], ["Ge", 0.8932, 0.1186, 0.3987], ["Si", 0.6253, 0.8794, 0.3922], ["Ge", 0.8706, 0.6284, 0.4043], ["Si", 0.0092, 0.2494, 0.3541], ["Ge", 0.2427, 0.0, 0.3551], ["Si", 0.9958, 0.745, 0.355], ["Ge", 0.247, 0.4989, 0.3546], ["Si", 0.5069, 0.2505, 0.3534], ["Ge", 0.7537, 0.0076, 0.3527], ["Si", 0.5041, 0.7476, 0.3524], ["Ge", 0.7458, 0.5015, 0.3566], ["Si", 0.1223, 0.125, 0.3098], ["Ge", 0.3778, 0.375, 0.3098], ["Si", 0.1223, 0.625, 0.3098], ["Ge", 0.3778, 0.875, 0.3098], ["Si", 0.6223, 0.125, 0.3098], ["Ge", 0.8778, 0.375, 0.3098], ["Si", 0.6223, 0.625, 0.3098], ["Ge", 0.8778, 0.875, 0.3098], ["Si", 0.0027, 0.0, 0.2655], ["Ge", 0.2472, 0.25, 0.2655], ["Si", 0.0027, 0.5, 0.2655], ["Ge", 0.2472, 0.75, 0.2655], ["Si", 0.5027, 0.0, 0.2655], ["Ge", 0.7472, 0.25, 0.2655], ["Si", 0.5027, 0.5, 0.2655], ["Ge", 0.7472, 0.75, 0.2655], ["Si", 0.1223, 0.375, 0.2213], ["Ge", 0.3778, 0.125, 0.2213], ["Si", 0.1223, 0.875, 0.2213], ["Ge", 0.3778, 0.625, 0.2213], ["Si", 0.6223, 0.375, 0.2213], ["Ge", 0.8778, 0.125, 0.2213], ["Si", 0.6223, 0.875, 0.2213], ["Ge", 0.8778, 0.625, 0.2213], ["Si", 0.0027, 0.25, 0.177], ["Ge", 0.2472, 0.0, 0.177], ["Si", 0.0027, 0.75, 0.177], ["Ge", 0.2472, 0.5, 0.177], ["Si", 0.5027, 0.25, 0.177], ["Ge", 0.7472, 0.0, 0.177], ["Si", 0.5027, 0.75, 0.177], ["Ge", 0.7472, 0.5, 0.177], ["Si", 0.1223, 0.125, 0.1328], ["Ge", 0.3778, 0.375, 0.1328], ["Si", 0.1223, 0.625, 0.1328], ["Ge", 0.3778, 0.875, 0.1328], ["Si", 0.6223, 0.125, 0.1328], ["Ge", 0.8778, 0.375, 0.1328], ["Si", 0.6223, 0.625, 0.1328], ["Ge", 0.8778, 0.875, 0.1328], ["Si", 0.9986, 0.0023, 0.0859], ["Ge", 0.2549, 0.2446, 0.0891], ["Si", 0.0022, 0.4996, 0.0907], ["Ge", 0.2466, 0.7536, 0.0855], ["Si", 0.4988, 0.9989, 0.088], ["Ge", 0.7466, 0.2525, 0.087], ["Si", 0.4988, 0.5006, 0.0853], ["Ge", 0.7412, 0.7578, 0.0919], ["Si", 0.1195, 0.3647, 0.0497], ["Ge", 0.3832, 0.1248, 0.0406], ["Si", 0.1134, 0.8695, 0.0395], ["Ge", 0.3603, 0.6139, 0.0379], ["Si", 0.6144, 0.371, 0.0407], ["Ge", 0.8727, 0.1296, 0.0406], ["Si", 0.6237, 0.8788, 0.0458], ["Ge", 0.8769, 0.6356, 0.0524], ["Si", 0.0222, 0.2443, 1.0], ["Ge", 0.2225, 0.0245, 0.9994], ["Si", 0.0022, 0.717, 0.9991], ["Ge", 0.2101, 0.4942, 0.9994], ["Si", 0.5241, 0.2233, 0.9925], ["Ge", 0.7465, 0.0003, 0.9962], ["Si", 0.5623, 0.7521, 0.9893], ["Ge", 0.7402, 0.525, 0.0092], ["O", 0.3165, 0.7195, 0.7768], ["O", 0.9998, 0.3352, 0.9594], ["Be", 0.9687, 0.4834, 0.9562], ["O", 0.7392, 0.6078, 0.7179], ["Be", 0.727, 0.3353, 0.6034], ["Be", 0.0189, 0.6915, 0.9112], ["La", 0.7702, 0.2917, 0.9186], ["O", 0.4568, 0.2713, 0.9505], ["O", 0.1925, 0.0547, 0.5693], ["O", 0.9323, 0.976, 0.5788], ["La", 0.8656, 0.1519, 0.8262], ["La", 0.1732, 0.0966, 0.6749], ["O", 0.7664, 0.5786, 0.822], ["La", 0.9532, 0.7568, 0.703], ["La", 0.5425, 0.2696, 0.8144], ["O", 0.6359, 0.1345, 0.9777], ["La", 0.7152, 0.3858, 0.7235], ["La", 0.3615, 0.1346, 0.8907], ["O", 0.3955, 0.6542, 0.8658], ["La", 0.344, 0.8068, 0.9174], ["O", 0.7194, 0.9907, 0.8126], ["La", 0.2847, 0.2628, 0.577], ["La", 0.3444, 0.5183, 0.7933], ["O", 0.638, 0.1887, 0.8736], ["La", 0.7721, 0.6225, 0.9004], ["La", 0.9901, 0.385, 0.6506], ["O", 0.7793, 0.2133, 0.5867], ["O", 0.547, 0.0309, 0.4773], ["O", 0.0954, 0.344, 0.5652], ["La", 0.6823, 0.6037, 0.6443], ["Be", 0.5062, 0.4672, 0.5788], ["O", 0.9953, 0.5457, 0.913], ["O", 0.6001, 0.9979, 0.6642], ["O", 0.3269, 0.4421, 0.7199], ["O", 0.3807, 0.1243, 0.8096], ["O", 0.5248, 0.6075, 0.5879], ["O", 0.3054, 0.2733, 0.655], ["La", 0.6601, 0.0453, 0.7415], ["Be", 0.667, 0.8646, 0.6721], ["O", 0.9078, 0.3437, 0.8629], ["O", 0.0232, 0.9428, 0.6673], ["O", 0.298, 0.7021, 0.5809], ["Be", 0.0054, 0.6332, 0.6159], ["O", 0.614, 0.7135, 0.7784], ["La", 0.1394, 0.7426, 0.8291], ["O", 0.2683, 0.2015, 0.4962], ["O", 0.2482, 0.9119, 0.8499], ["O", 0.8691, 0.0853, 0.9003], ["O", 0.1078, 0.1339, 0.9829], ["O", 0.432, 0.6738, 0.9874], ["O", 0.5608, 0.4746, 0.7881], ["O", 0.0293, 0.2368, 0.784], ["O", 0.9428, 0.7387, 0.8694], ["O", 0.871, 0.8847, 0.465], ["O", 0.3667, 0.3617, 0.859], ["La", 0.5181, 0.2178, 0.6615], ["La", 0.9749, 0.1696, 0.55], ["Be", 0.5821, 0.9269, 0.5125], ["O", 0.6584, 0.7968, 0.4944], ["La", 0.4523, 0.6862, 0.5198], ["O", 0.2504, 0.7355, 0.4922], ["La", 0.4444, 0.479, 0.9112], ["O", 0.1167, 0.5475, 0.6248], ["Be", 0.2598, 0.3405, 0.697], ["O", 0.6799, 0.7895, 0.8689], ["O", 0.0054, 0.1855, 0.6339], ["O", 0.452, 0.8879, 0.5325], ["O", 0.1543, 0.16, 0.8762], ["O", 0.9463, 0.7578, 0.9541], ["O", 0.936, 0.399, 0.7291], ["Be", 0.6413, 0.7009, 0.73], ["O", 0.6, 0.3677, 0.5838], ["O", 0.5553, 0.5367, 0.4821], ["La", 0.2634, 0.9907, 0.5065], ["O", 0.4685, 0.9634, 0.8829], ["O", 0.661, 0.9795, 0.5504], ["O", 0.1641, 0.7317, 0.6742], ["O", 0.382, 0.3876, 0.4599], ["Be", 0.0334, 0.3033, 0.7418], ["La", 0.8161, 0.8297, 0.5571], ["La", 0.6701, 0.9782, 0.8999], ["O", 0.7103, 0.8214, 0.6226], ["La", 0.6208, 0.1832, 0.5375], ["O", 0.3123, 0.9396, 0.6477], ["O", 0.8276, 0.4795, 0.965], ["O", 0.134, 0.2913, 0.7086], ["La", 0.3566, 0.8221, 0.7099], ["O", 0.9033, 0.633, 0.6465], ["O", 0.1461, 0.7536, 0.9081], ["Be", 0.3798, 0.603, 0.6035], ["O", 0.1406, 0.5121, 0.8252], ["O", 0.2678, 0.0306, 0.7373], ["O", 0.5729, 0.7625, 0.6915], ["O", 0.3807, 0.8837, 0.4454], ["O", 0.7915, 0.1979, 0.4947], ["O", 0.0682, 0.582, 0.9907], ["La", 0.8383, 0.0533, 0.6449], ["O", 0.7863, 0.4129, 0.6374], ["La", 0.1172, 0.3773, 0.8857], ["La", 0.1393, 0.8648, 0.6083], ["La", 0.4751, 0.8358, 0.8203], ["O", 0.6442, 0.4537, 0.9021], ["O", 0.6628, 0.6462, 0.9799], ["O", 0.2476, 0.455, 0.9471], ["La", 0.8199, 0.8056, 0.8121], ["O", 0.0565, 0.5451, 0.4819], ["O", 0.4874, 0.1748, 0.7352], ["O", 0.7811, 0.8922, 0.7048], ["O", 0.7256, 0.2447, 0.7794], ["La", 0.0477, 0.9746, 0.9018], ["O", 0.9843, 0.6983, 0.7748], ["O", 0.4664, 0.1354, 0.5904], ["La", 0.1732, 0.0787, 0.8026], ["O", 0.052, 0.0293, 0.4863], ["O", 0.3514, 0.5846, 0.6529], ["O", 0.3658, 0.4652, 0.5699], ["La", 0.496, 0.9279, 0.6056], ["O", 0.5506, 0.8403, 0.9497], ["O", 0.4755, 0.9452, 0.7579], ["O", 0.5412, 0.4393, 0.6771], ["O", 0.2611, 0.9914, 0.9457], ["O", 0.9991, 0.9676, 0.8266], ["O", 0.8867, 0.3874, 0.4585], ["Be", 0.2132, 0.6181, 0.6526], ["La", 0.9411, 0.4892, 0.7996], ["Be", 0.6452, 0.5839, 0.7972], ["O", 0.7263, 0.1993, 0.6877], ["Be", 0.4019, 0.0741, 0.7587], ["O", 0.0125, 0.7075, 0.5746], ["La", 0.1551, 0.559, 0.5459], ["Be", 0.412, 0.4887, 0.6834]]}, "definitions": "The barrier for holes is the channel's valence edge less the insulator's, and that for electrons is the insulator's conduction edge less the channel's. By our own rule, the glass's valence edge passes over one filled level for every 20 anions, which in oxides usually puts it 0.2 to 0.7 eV under the highest, and with nitrogen can put it further. Its conduction edge passes over up to as many empty levels that are spread over fewer than ten atoms.", "run_times": ["r²SCAN and HSE06 on the channel's crystal in our DFT code (8 atoms): 40 s on 16 vCPUs (AMD EPYC).", "melt, quench and vibrations of the glass with PET-MAD, 6 runs (101 atoms): 2,463 to 2,629 s each on 4 vCPUs (AMD EPYC).", "r²SCAN relaxation of the glass in our DFT code, 6 runs (101 atoms): 337 to 591 s each on 16 vCPUs (AMD EPYC, Intel Xeon).", "levels of the glass in our DFT code, once with HSE06 and twice with dielectric-dependent PBE0, 6 runs (101 atoms): 236 to 787 s each on 16 vCPUs (AMD EPYC, Intel Xeon).", "melt and quench of the insulator on the channel with PET-MAD, 10 runs (219 atoms): 1,237 to 3,216 s each on 16 vCPUs (AMD EPYC).", "r²SCAN relaxation of the stack in our DFT code, 10 runs (219 atoms): 175 to 739 s each on 16 vCPUs (AMD EPYC, Intel Xeon)."]}